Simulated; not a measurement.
{"formula": "RuGe", "space_group": "P2_13", "property": "lattice thermal conductivity", "of": {"temperature_K": 600}, "method": {"name": "the phonons' Boltzmann equation with three-phonon, four-phonon and isotope scattering, and wave-like tunnelling between branches, on forces from r²SCAN", "program": "The DFT code, phono3py 4.13 and FourPhonon 1.3, with our own scripts for the force constants", "known_error": "In our test of r²SCAN near 300 K on 44 crystals that are bonded in three dimensions, it lay typically 13% above single crystals' measured values and 50% above polycrystals', and one in ten was off by a factor of 2."}, "notes": ["The conductivity is a mean over directions, for the perfect lattice as it is at 0 K, whether or not that survives to this temperature.", "The force constants were fitted to the forces in 108 randomly displaced supercells, without the long-range forces of Born charges, for which the crystal's gap in r²SCAN is too narrow.", "The strongest bonds set the cubic forces' share, which says little of a loosely held atom.", "The carriers' medians are weighted by the heat that each mode carries, and that of the free path needn't be the product of the other two. These medians follow whichever modes still carry the heat, so more scattering can raise them.", "Branches are counted from the lowest at each wavevector.", "The phonons' mesh has 1,331 wavevectors, and a listed mode's share of the heat is that of all its equivalent wavevectors together. The modes nearest Γ also stand for the longer waves that the mesh misses, so their shares, and those of the lowest frequencies, depend on the mesh.", "Tunnelling between branches is in the conductivity, and is left out of the shares of the heat and of the medians. Tunnelling isn't calculated again for any figure in grains, with one isotope or without four-phonon scattering.", "The grains' walls are taken to scatter every phonon.", "Wavevectors q are in the reciprocal axes of the conventional cell.", "The remaining notes are on the crystal's structure and ground state.", "In an intermetallic compound, boride, carbide or silicide of a transition metal, the gap in r²SCAN can be too wide as well as too narrow."], "caution": "The crystal's structure or ground state is in some doubt; see the notes after the results.", "structure": {"cell": {"a": 4.854}, "sites": [["Ru", "4a", 0.3727, 0.3727, 0.3727], ["Ge", "4a", 0.6639, 0.6639, 0.6639]], "relaxed_in": "r²SCAN", "starting_structure": "a calculated one from the Materials Project"}, "values": {"conductivity_W_per_m_K": 4.4, "isotopically_pure_conductivity_W_per_m_K": 4.5, "conductivity_in_100_nm_grains_W_per_m_K": 3.4, "lattice_thermal_diffusivity_mm2_per_s": 1.6, "isochoric_heat_capacity_MJ_per_m3_K": 2.84, "heat_carriers": {"median_free_path_nm": 15, "median_speed_km_per_s": 2.7, "median_lifetime_ps": 5.0, "percent_of_heat_capacity_that_carries_half_the_heat": 1.4}, "frequency_below_which_heat_is_carried_cm-1": {"50%": 73, "90%": 186}, "percent_of_heat_by_frequency_cm-1": {"0 to 25": 8, "25 to 50": 26, "50 to 75": 19, "75 to 100": 16, "100 to 125": 6, "125 to 150": 5, "150 to 175": 5, "175 to 200": 7, "200 to 225": 4, "over 225": 3}, "percent_of_heat_by_branch": {"1": 23, "2": 25, "3": 25, "4": 3, "5": 2, "6": 1, "7 to 24": 21}, "modes_that_carry_the_most_heat": [{"branch": 3, "at": "q = (1/11, 1/11, 0)", "equivalent_wavevectors": 12, "frequency_cm-1": 49, "speed_km_per_s": 5.4, "lifetime_ps": 15, "percent_of_heat": 5.3}, {"branch": 3, "at": "q = (1/11, 0, 0)", "equivalent_wavevectors": 6, "frequency_cm-1": 31, "speed_km_per_s": 4.9, "lifetime_ps": 30, "percent_of_heat": 5.2}, {"branch": 2, "at": "q = (1/11, 1/11, 0)", "equivalent_wavevectors": 12, "frequency_cm-1": 31, "speed_km_per_s": 3.4, "lifetime_ps": 28, "percent_of_heat": 4.1}, {"branch": 1, "at": "q = (1/11, 0, 0)", "equivalent_wavevectors": 6, "frequency_cm-1": 22, "speed_km_per_s": 3.5, "lifetime_ps": 40, "percent_of_heat": 3.4}, {"branch": 2, "at": "q = (1/11, 0, 0)", "equivalent_wavevectors": 6, "frequency_cm-1": 22, "speed_km_per_s": 3.4, "lifetime_ps": 38, "percent_of_heat": 3.2}, {"branch": 3, "at": "q = (2/11, 1/11, 1/11)", "equivalent_wavevectors": 24, "frequency_cm-1": 83, "speed_km_per_s": 4.8, "lifetime_ps": 5.5, "percent_of_heat": 2.4}, {"branch": 3, "at": "q = (1/11, 1/11, 1/11)", "equivalent_wavevectors": 8, "frequency_cm-1": 62, "speed_km_per_s": 5.4, "lifetime_ps": 10, "percent_of_heat": 2.2}, {"branch": 1, "at": "q = (1/11, 1/11, 0)", "equivalent_wavevectors": 12, "frequency_cm-1": 20, "speed_km_per_s": 2.3, "lifetime_ps": 26, "percent_of_heat": 1.7}], "heat_capacity_weighted_anharmonic_linewidth_percent_of_frequency": 1.6, "cubic_forces_at_classical_thermal_displacements_percent_of_harmonic": 20, "four_phonon_percent_of_heat_carrying_phonons_scattering": 9, "tunnelling_percent_of_conductivity": 5}, "ground_state": {"method": "r²SCAN", "program": "dft", "energy_above_hull_meV_per_atom": 7, "magnetic_order": "none"}, "notes_on_the_results": {"notes": ["The conductivity would be 10% higher without four-phonon scattering, and 1% higher in the relaxation-time approximation.", "Our own correction for the longest sound waves, which phono3py's mesh samples poorly, gives 10% of the conductivity.", "A separate calculation of its harmonic spectrum, by frozen waves, found no imaginary mode at its own wavevectors.", "The remaining notes are on the crystal's structure and ground state.", "Learned potentials relaxed some other structures of this formula and put them higher, and DFT didn't calculate them, so one may still be lower."]}, "run_times": {"this_property": ["Drawing of randomly displaced supercells: 1 s on 4 vCPUs (Intel Xeon).", "r²SCAN single point, 77 runs: from 10 s (24 atoms, 48 k-points) to 62 s (32 atoms, 50 k-points) on 16 vCPUs, summing to 34 min.", "r²SCAN single point, 29 runs: from 30 s (24 atoms, 60 k-points) to 2.8 min (32 atoms, 45 k-points) on 4 vCPUs, summing to 37 min.", "r²SCAN single point, 6 runs (40 atoms, 45 k-points): 3 s each on one H100 GPU, summing to 20 s.", "phono3py and FourPhonon, phonon Boltzmann transport with three-phonon scattering and randomly sampled four-phonon processes, after a fit of force constants to given forces (8 atoms, 1,331 three-phonon q-points): 88 s on 16 vCPUs (AMD EPYC).", "Together these used 12 vCPU-hours and 20 s of an H100."]}}